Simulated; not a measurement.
{"formula": "Ni5SnO4(BO3)2", "space_group": "Pnma", "property": "phonon spectrum", "method": {"name": "harmonic phonons by finite displacements in r²SCAN+U", "program": "The DFT code for the forces and phonopy 4.13 for the interpolation, with our own scripts for the force constants and sums", "known_error": "In our tests of r²SCAN on magnetic insulators, mostly with a U, the highest optical frequency at Γ, without any longitudinal shift, was typically 1% from the measured one and at worst 35% (17 crystals), and the entropy, which lacks the spins' part, up to 22% too low (4)."}, "notes": ["The force constants are from frozen waves at 8 distinct wavevectors, on a superlattice that is at least 12 Å across.", "The LO–TO splitting is from Born charges and ε∞ found by perturbation theory with PBEsol+U, on the crystal as relaxed in PBEsol+U, with a U of 6.2 eV on Ni, so the longitudinal modes and the highest frequency are less sure than the rest.", "The optical frequencies at Γ are without the shift of the longitudinal modes.", "The sums over the modes are given whether or not the crystal survives to each temperature, and leave out anharmonicity, thermal expansion and the spins' part.", "An instability between the calculated wavevectors could be missed, as could a weak one to a uniform strain.", "The Debye temperature is that of a Debye spectrum with the same mean frequency, and can lie far from the usual one, which rests on the sound waves.", "The dispersion's lines are in the reciprocal axes of the conventional cell, and run from Γ up to the wave that doubles the primitive cell. A point with * is interpolated, which is least sure for the lowest branches, and can make a real mode imaginary. At ζ = 0 the longitudinal modes have their shift for that direction. Only the lowest and the highest modes are listed, and … stands for the rest.", "Wavevectors q are in the reciprocal axes of the conventional cell.", "The values leave out spin–orbit coupling.", "The remaining notes are on the crystal's structure and ground state.", "In our tests on oxides of divalent Mn or Ni, the gap in r²SCAN with a U was mostly too narrow, by up to 1.8 eV.", "r²SCAN+U can choose the wrong magnetic order, or give one to a crystal that really has none."], "values": {"has_imaginary_modes": false, "highest_frequency_cm-1": 1351, "optical_frequencies_at_gamma_cm-1": [69, 88, 108, 113, 118, 121, 126, 129, 129, 134, 134, 135, 139, 151, 153, 157, 161, 161, 163, 165, 165, 166, 169, 171, 171, 171, 172, 175, 175, 176, 177, 183, 184, 184, 188, 192, 193, 200, 201, 205, 205, 210, 211, 214, 216, 217, 219, 226, 227, 233, 236, 236, 236, 239, 240, 240, 250, 251, 251, 254, 260, 260, 264, 266, 266, 267, 268, 271, 273, 275, 276, 278, 279, 279, 280, 282, 285, 291, 291, 292, 295, 297, 299, 300, 300, 302, 305, 306, 308, 309, 309, 309, 313, 316, 319, 323, 325, 330, 331, 331, 333, 339, 347, 347, 350, 350, 362, 364, 365, 367, 369, 374, 376, 377, 382, 390, 391, 392, 393, 395, 400, 428, 433, 439, 439, 442, 442, 449, 450, 459, 460, 463, 465, 466, 469, 472, 475, 485, 488, 493, 499, 505, 509, 513, 515, 521, 526, 537, 543, 548, 549, 552, 554, 580, 585, 594, 597, 600, 605, 610, 616, 617, 620, 621, 628, 628, 633, 633, 634, 637, 638, 639, 640, 643, 647, 654, 660, 666, 667, 668, 669, 696, 696, 696, 697, 763, 763, 764, 764, 924, 926, 927, 930, 939, 940, 941, 945, 1171, 1178, 1178, 1179, 1191, 1200, 1204, 1212, 1254, 1257, 1272, 1309, 1310, 1313, 1326, 1342], "highest_longitudinal_frequency_at_gamma_cm-1": 1350, "frequencies_at_zone_boundary_cm-1": {"q = (0, 0, 1/2)": [40, 40, 61, 61, 105, 105, 108, 108, 114, 114, 134, 134, 138, 138, 142, 142, 149, 149, 158, 158, 159, 159, 161, 161, 166, 166, 169, 169, 170, 170, 175, 175, 176, 176, 179, 179, 180, 180, 190, 190, 202, 202, 207, 207, 211, 211, 214, 214, 224, 224, 234, 234, 235, 235, 242, 242, 243, 243, 248, 248, 250, 250, 254, 254, 258, 258, 266, 266, 267, 267, 267, 267, 272, 272, 278, 278, 280, 280, 284, 284, 288, 288, 296, 296, 299, 299, 302, 302, 303, 303, 306, 306, 307, 307, 315, 315, 320, 320, 325, 325, 328, 328, 337, 337, 342, 342, 344, 344, 356, 356, 368, 368, 371, 371, 378, 378, 384, 384, 389, 389, 391, 391, 408, 408, 433, 433, 440, 440, 449, 449, 450, 450, 451, 451, 464, 464, 467, 467, 483, 483, 490, 490, 491, 491, 513, 513, 515, 515, 524, 524, 540, 540, 551, 551, 559, 559, 584, 584, 598, 598, 605, 605, 612, 612, 618, 618, 626, 626, 631, 631, 633, 633, 637, 637, 639, 639, 645, 645, 661, 661, 666, 666, 668, 668, 696, 696, 697, 697, 763, 763, 764, 764, 925, 925, 929, 929, 940, 940, 943, 943, 1178, 1178, 1181, 1181, 1198, 1198, 1215, 1215, 1256, 1256, 1305, 1305, 1322, 1322, 1340, 1340], "q = (1/2, 0, 0)": [60, 60, 78, 78, 80, 80, 109, 109, 124, 124, 128, 128, 140, 140, 142, 142, 146, 146, 146, 146, 156, 156, 161, 161, 163, 163, 169, 169, 174, 174, 178, 178, 180, 180, 180, 180, 190, 190, 194, 194, 205, 205, 213, 213, 213, 213, 216, 216, 222, 222, 223, 223, 235, 235, 235, 235, 237, 237, 240, 240, 242, 242, 249, 249, 253, 253, 262, 262, 267, 267, 273, 273, 273, 273, 280, 280, 282, 282, 284, 284, 296, 296, 299, 299, 303, 303, 304, 304, 307, 307, 307, 307, 316, 316, 320, 320, 323, 323, 325, 325, 332, 332, 339, 339, 339, 339, 340, 340, 356, 356, 368, 368, 369, 369, 377, 377, 381, 381, 392, 392, 392, 392, 398, 398, 432, 432, 442, 442, 448, 448, 451, 451, 461, 461, 463, 463, 470, 470, 476, 476, 493, 493, 494, 494, 502, 502, 507, 507, 530, 530, 540, 540, 550, 550, 553, 553, 584, 584, 595, 595, 603, 603, 612, 612, 624, 624, 626, 626, 629, 629, 631, 631, 640, 640, 641, 641, 648, 648, 662, 662, 667, 667, 669, 669, 696, 696, 696, 696, 764, 764, 764, 764, 925, 925, 928, 928, 940, 940, 942, 942, 1174, 1174, 1184, 1184, 1195, 1195, 1206, 1206, 1273, 1273, 1274, 1274, 1336, 1336, 1350, 1350], "q = (1/2, 0, 1/2)": [67, 67, 72, 72, 90, 90, 94, 94, 129, 129, 141, 141, 143, 143, 143, 143, 151, 151, 155, 155, 161, 161, 163, 163, 163, 163, 167, 167, 172, 172, 177, 177, 178, 178, 180, 180, 182, 182, 191, 191, 192, 192, 208, 208, 209, 209, 216, 216, 216, 216, 218, 218, 237, 237, 238, 238, 240, 240, 246, 246, 247, 247, 251, 251, 254, 254, 262, 262, 268, 268, 270, 270, 275, 275, 280, 280, 282, 282, 290, 290, 294, 294, 295, 295, 303, 303, 306, 306, 309, 309, 309, 309, 310, 310, 318, 318, 318, 318, 324, 324, 334, 334, 336, 336, 339, 339, 347, 347, 352, 352, 367, 367, 374, 374, 375, 375, 384, 384, 389, 389, 391, 391, 396, 396, 439, 439, 442, 442, 446, 446, 448, 448, 457, 457, 466, 466, 468, 468, 481, 481, 494, 494, 499, 499, 500, 500, 502, 502, 529, 529, 540, 540, 551, 551, 554, 554, 581, 581, 597, 597, 608, 608, 608, 608, 625, 625, 628, 628, 630, 630, 631, 631, 640, 640, 641, 641, 648, 648, 660, 660, 667, 667, 668, 668, 696, 696, 696, 696, 764, 764, 764, 764, 925, 925, 928, 928, 941, 941, 941, 941, 1175, 1175, 1182, 1182, 1200, 1200, 1204, 1204, 1273, 1273, 1275, 1275, 1338, 1338, 1346, 1346], "q = (0, 1/2, 0)": [86, 86, 97, 97, 126, 126, 134, 134, 139, 139, 140, 140, 145, 145, 148, 148, 150, 150, 153, 153, 164, 164, 167, 167, 167, 167, 172, 172, 173, 173, 176, 176, 183, 183, 187, 187, 189, 189, 194, 194, 210, 210, 211, 211, 212, 212, 215, 215, 221, 221, 226, 226, 227, 227, 235, 235, 238, 238, 240, 240, 260, 260, 265, 265, 267, 267, 269, 269, 273, 273, 274, 274, 276, 276, 278, 278, 281, 281, 289, 289, 292, 292, 295, 295, 300, 300, 303, 303, 309, 309, 310, 310, 315, 315, 315, 315, 321, 321, 323, 323, 324, 324, 333, 333, 334, 334, 336, 336, 347, 347, 349, 349, 364, 364, 366, 366, 390, 390, 392, 392, 404, 404, 409, 409, 420, 420, 421, 421, 446, 446, 457, 457, 466, 466, 466, 466, 471, 471, 479, 479, 487, 487, 490, 490, 526, 526, 531, 531, 532, 532, 541, 541, 565, 565, 568, 568, 573, 573, 575, 575, 608, 608, 610, 610, 620, 620, 620, 620, 621, 621, 627, 627, 643, 643, 649, 649, 657, 657, 658, 658, 659, 659, 661, 661, 734, 734, 736, 736, 737, 737, 746, 746, 928, 928, 931, 931, 936, 936, 940, 940, 1177, 1177, 1186, 1186, 1192, 1192, 1215, 1215, 1253, 1253, 1289, 1289, 1296, 1296, 1296, 1296], "q = (0, 1/2, 1/2)": [104, 104, 105, 105, 117, 117, 118, 118, 134, 134, 140, 140, 143, 143, 149, 149, 155, 155, 158, 158, 162, 162, 163, 163, 174, 174, 175, 175, 179, 179, 180, 180, 184, 184, 186, 186, 192, 192, 194, 194, 201, 201, 203, 203, 208, 208, 209, 209, 218, 218, 229, 229, 231, 231, 234, 234, 246, 246, 247, 247, 253, 253, 255, 255, 264, 264, 270, 270, 274, 274, 275, 275, 276, 276, 279, 279, 287, 287, 291, 291, 293, 293, 298, 298, 299, 299, 304, 304, 306, 306, 306, 306, 314, 314, 315, 315, 319, 319, 320, 320, 330, 330, 330, 330, 331, 331, 336, 336, 350, 350, 353, 353, 369, 369, 370, 370, 386, 386, 387, 387, 404, 404, 410, 410, 420, 420, 420, 420, 450, 450, 453, 453, 465, 465, 466, 466, 473, 473, 479, 479, 485, 485, 491, 491, 528, 528, 531, 531, 531, 531, 540, 540, 561, 561, 572, 572, 572, 572, 578, 578, 607, 607, 608, 608, 619, 619, 620, 620, 624, 624, 627, 627, 641, 641, 652, 652, 654, 654, 658, 658, 659, 659, 660, 660, 733, 733, 736, 736, 741, 741, 742, 742, 928, 928, 931, 931, 936, 936, 940, 940, 1182, 1182, 1187, 1187, 1190, 1190, 1215, 1215, 1253, 1253, 1289, 1289, 1296, 1296, 1296, 1296], "q = (1/2, 1/2, 0)": [107, 107, 107, 107, 113, 113, 113, 113, 139, 139, 139, 139, 146, 146, 146, 146, 151, 151, 151, 151, 159, 159, 159, 159, 170, 170, 170, 170, 183, 183, 183, 183, 187, 187, 187, 187, 200, 200, 200, 200, 206, 206, 206, 206, 218, 218, 218, 218, 223, 223, 223, 223, 228, 228, 228, 228, 237, 237, 237, 237, 256, 256, 256, 256, 267, 267, 267, 267, 276, 276, 276, 276, 278, 278, 278, 278, 285, 285, 285, 285, 297, 297, 297, 297, 302, 302, 302, 302, 311, 311, 311, 311, 314, 314, 314, 314, 316, 316, 316, 316, 328, 328, 328, 328, 339, 339, 339, 339, 348, 348, 348, 348, 365, 365, 365, 365, 392, 392, 392, 392, 406, 406, 406, 406, 420, 420, 420, 420, 454, 454, 454, 454, 465, 465, 465, 465, 473, 473, 473, 473, 486, 486, 486, 486, 533, 533, 533, 533, 538, 538, 538, 538, 560, 560, 560, 560, 575, 575, 575, 575, 611, 611, 611, 611, 618, 618, 618, 618, 629, 629, 629, 629, 646, 646, 646, 646, 654, 654, 654, 654, 659, 659, 659, 659, 736, 736, 736, 736, 740, 740, 740, 740, 929, 929, 929, 929, 939, 939, 939, 939, 1183, 1183, 1183, 1183, 1202, 1202, 1202, 1202, 1274, 1274, 1274, 1274, 1299, 1299, 1299, 1299], "q = (1/2, 1/2, 1/2)": [113, 113, 113, 113, 120, 120, 120, 120, 131, 131, 131, 131, 140, 140, 140, 140, 146, 146, 146, 146, 165, 165, 165, 165, 174, 174, 174, 174, 184, 184, 184, 184, 192, 192, 192, 192, 197, 197, 197, 197, 205, 205, 205, 205, 215, 215, 215, 215, 219, 219, 219, 219, 228, 228, 228, 228, 242, 242, 242, 242, 248, 248, 248, 248, 268, 268, 268, 268, 275, 275, 275, 275, 283, 283, 283, 283, 286, 286, 286, 286, 299, 299, 299, 299, 301, 301, 301, 301, 306, 306, 306, 306, 315, 315, 315, 315, 318, 318, 318, 318, 328, 328, 328, 328, 338, 338, 338, 338, 349, 349, 349, 349, 370, 370, 370, 370, 387, 387, 387, 387, 407, 407, 407, 407, 420, 420, 420, 420, 455, 455, 455, 455, 464, 464, 464, 464, 474, 474, 474, 474, 485, 485, 485, 485, 534, 534, 534, 534, 538, 538, 538, 538, 560, 560, 560, 560, 575, 575, 575, 575, 611, 611, 611, 611, 618, 618, 618, 618, 629, 629, 629, 629, 647, 647, 647, 647, 653, 653, 653, 653, 659, 659, 659, 659, 736, 736, 736, 736, 739, 739, 739, 739, 929, 929, 929, 929, 939, 939, 939, 939, 1184, 1184, 1184, 1184, 1202, 1202, 1202, 1202, 1274, 1274, 1274, 1274, 1299, 1299, 1299, 1299]}, "dispersion_cm-1": {"(ζ, 0, 0)": {"ζ = 0": [0, 0, 0, 69, 88, 108, 113, 118, 121, 126, 129, 129, 134, 134, 135, 139, 151, "…", 1309, 1313, 1326, 1342, 1350], "ζ = 1/4*": [31, 40, 67, 73, 86, 88, 110, 112, 116, 125, 126, 133, 134, 135, 138, "…", 1292, 1324, 1339, 1342, 1351], "ζ = 1/2": [60, 60, 78, 78, 80, 80, 109, 109, 124, 124, 128, 128, 140, 140, 142, 142, 146, 146, 147, 147, 156, 156, 161, 161, 163, 163, 169, 169, 174, 174, "…", 1206, 1206, 1273, 1273, 1274, 1274, 1337, 1337, 1350, 1350]}, "(0, ζ, 0)": {"ζ = 0": [0, 0, 0, 69, 88, 108, 113, 118, 121, 126, 129, 129, 134, 134, 135, 139, 151, "…", 1309, 1310, 1313, 1326, 1342], "ζ = 1/4*": [42, 47, 91, 105, 110, 118, 122, 123, 123, 130, 132, 134, 140, 142, 142, "…", 1301, 1301, 1306, 1309, 1324], "ζ = 1/2": [86, 86, 97, 97, 126, 126, 134, 134, 139, 139, 140, 140, 145, 145, 148, 148, 150, 150, 153, 153, 164, 164, 167, 167, 167, 167, 171, 171, 173, 173, "…", 1215, 1215, 1253, 1253, 1289, 1289, 1296, 1296, 1297, 1297]}, "(0, 0, ζ)": {"ζ = 0": [0, 0, 0, 69, 88, 108, 113, 118, 121, 126, 129, 129, 134, 134, 135, 139, 151, "…", 1310, 1313, 1326, 1336, 1342], "ζ = 1/4*": [20, 31, 54, 58, 90, 96, 109, 115, 120, 130, 134, 134, 135, 136, 141, "…", 1308, 1316, 1326, 1338, 1342], "ζ = 1/2": [40, 40, 61, 61, 105, 105, 107, 107, 114, 114, 134, 134, 138, 138, 141, 141, 149, 149, 158, 158, 159, 159, 161, 161, 166, 166, 169, 169, 170, 170, "…", 1215, 1215, 1256, 1256, 1305, 1305, 1322, 1322, 1340, 1340]}}, "density_of_states": {"bin_width_cm-1": 100, "percent_of_modes": [2, 17, 21, 17, 10, 7, 12, 3, 0, 4, 0, 3, 3, 2]}, "mean_frequency_cm-1": 450, "mean_frequency_by_element_cm-1": {"Ni": 226, "Sn": 215, "B": 889, "O": 498}, "debye_temperature_of_the_mean_frequency_K": 864, "widest_gap_cm-1": 226, "branch_groups": [{"branches": 184, "range_cm-1": [0, 673], "kinetic_energy_percent": {"O": 58, "Ni": 33}}, {"branches": 8, "range_cm-1": [696, 764], "kinetic_energy_percent": {"B": 75, "O": 25}}, {"branches": 8, "range_cm-1": [924, 945], "kinetic_energy_percent": {"O": 99}}, {"branches": 8, "range_cm-1": [1171, 1217], "kinetic_energy_percent": {"B": 73, "O": 27}}, {"branches": 8, "range_cm-1": [1253, 1351], "kinetic_energy_percent": {"B": 74, "O": 26}}], "zero_point_energy_meV_per_atom": 83.8, "vibrational_free_energy_meV_per_atom": {"50 K": 84, "100 K": 83, "200 K": 76, "298 K": 63, "600 K": -10, "1000 K": -159}, "vibrational_entropy_J_per_K_mol_atoms": {"50 K": 0.5, "100 K": 3.0, "200 K": 9.7, "298 K": 15.8, "600 K": 29.7, "1000 K": 41.5}, "isochoric_heat_capacity_J_per_K_mol_atoms": {"50 K": 1.6, "100 K": 6.1, "200 K": 13.3, "298 K": 17.3, "600 K": 22.1, "1000 K": 23.8}, "isochoric_specific_heat_at_298_K_J_per_g_K": 0.524, "mean_on_site_force_constant_N_per_m": {"Ni": 208, "Sn": 447, "B": 597, "O": 287}, "rms_displacement_along_one_axis_at_298_K_Å": {"Ni": 0.065, "Sn": 0.055, "B": 0.065, "O": 0.071}, "rms_displacement_along_one_axis_at_0_K_Å": {"Ni": 0.038, "Sn": 0.03, "B": 0.05, "O": 0.052}, "rms_displacement_by_axis_at_298_K_Å": {"Ni": {"a": 0.064, "b": 0.067, "c": 0.063}, "Sn": {"a": 0.052, "b": 0.055, "c": 0.059}, "B": {"a": 0.064, "b": 0.071, "c": 0.061}, "O": {"a": 0.067, "b": 0.079, "c": 0.065}}}, "structure": {"cell": {"a": 9.314, "b": 6.115, "c": 12.295}, "sites": [["Ni", "4a", 0, 0, 0], ["Ni", "4c", 0.0091, 0.25, 0.499], ["Ni", "4c", 0.2601, 0.25, 0.386], ["Ni", "8d", 0.0024, 0.5046, 0.7176], ["Sn", "4c", 0.2404, 0.25, 0.8837], ["B", "4c", 0.2272, 0.25, 0.1423], ["B", "4c", 0.2773, 0.25, 0.6365], ["O", "4c", 0.13, 0.25, 0.6411], ["O", "4c", 0.1505, 0.25, 0.0439], ["O", "4c", 0.1509, 0.25, 0.2377], ["O", "4c", 0.3531, 0.25, 0.5409], ["O", "4c", 0.3535, 0.25, 0.7347], ["O", "4c", 0.3752, 0.25, 0.1409], ["O", "8d", 0.1045, 0.0006, 0.8568], ["O", "8d", 0.1114, 0.51, 0.4221]], "relaxed_in": "r²SCAN+U (U = 2.4 eV on Ni)", "starting_structure": "a measured one from the Crystallography Open Database"}, "ground_state": {"method": "r²SCAN+U", "program": "dft", "energy_above_hull_meV_per_atom": 0, "magnetic_order": "antiferromagnetic"}, "notes_on_the_results": {"notes": ["The zone's boundary is listed only where a wave doubles the cell. The softest mode there has 50% of its kinetic energy on Ni, 26% on O and 22% on Sn, and moves the atoms mostly along b.", "The forces are those of its calculated antiferromagnetic order at 0 K."]}, "run_times": {"this_property": ["r²SCAN+U single point, 277 runs (spin-polarised): from 1.8 min (72 atoms, 32 k-points) to 11 min (144 atoms, 16 k-points) on 16 vCPUs (Intel Xeon), summing to 27 h.", "PBEsol+U single point, 2 runs (72 atoms, spin-polarised): 17 s (12 k-points) and 67 s (60 k-points) on 16 vCPUs (Intel Xeon).", "PBEsol+U relaxation (72 atoms, 12 k-points, spin-polarised, 5 steps): 62 s on 16 vCPUs (Intel Xeon).", "PBEsol+U single point with band energies, 2 runs (72 atoms, 60 k-points, spin-polarised): 39 s (bands at 19 k-points) and 4.8 min (bands at 67 k-points) on 16 vCPUs.", "PBEsol+U DFPT permittivity and Born charges with their ground state (72 atoms, 12 k-points, further k-points of its own for the field's response, spin-polarised): 11 min on 16 vCPUs (Intel Xeon).", "phonopy, phonon spectrum and thermal properties from given force constants (72 atoms): 56 s on 4 vCPUs (Intel Xeon).", "phonopy, phonon density of states from given force constants (72 atoms): 5 s on 4 vCPUs (Intel Xeon).", "phonopy, phonon dispersion from given force constants (72 atoms): 5 s on 4 vCPUs (Intel Xeon).", "Together these used 445 vCPU-hours."]}}